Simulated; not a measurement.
{"formula": "Tl2Zn3RhF12", "space_group": "C2/m", "property": "band gap", "method": {"name": "HSE06, without phonons or spin–orbit coupling", "program": "dft", "known_error": "In our one test on a magnet of a 4d or 5d metal HSE06's gap was about 2 eV wider than the measured one, and in 44 magnetic insulators of 3d metals it missed by 0.7 eV on average."}, "notes": ["Spin–orbit coupling, which is left out, may narrow this gap.", "In our tests on 202 insulators with thallium, it took 0.15 eV off the gap in the median, and up to 1.0.", "An atomic sphere holds only a third to three quarters of a 4d or 5d ion's spin.", "Coordinates of k are in the reciprocal axes of the conventional cell.", "The remaining notes are on the crystal's structure and ground state.", "The magnetic orders were compared without spin–orbit coupling, which is strong on Rh, and can change which is lowest.", "r²SCAN can choose the wrong magnetic order, or give one to a crystal that really has none."], "caution": "The crystal's structure or ground state is in some doubt; see the notes after the results.", "structure": {"cell": {"a": 12.601, "b": 7.316, "c": 7.549, "beta": 124.15}, "sites": [["Tl", "4i", 0.3636, 0, 0.7158], ["Zn", "2a", 0, 0, 0], ["Zn", "4e", 0.25, 0.25, 0], ["Rh", "2c", 0, 0, 0.5], ["F", "4i", 0.07, 0, 0.3262], ["F", "4i", 0.3194, 0, 0.0459], ["F", "8j", 0.1228, 0.1849, 0.6673], ["F", "8j", 0.1262, 0.196, 0.0727]], "relaxed_in": "r²SCAN", "starting_structure": "a calculated one from the Alexandria database"}, "values": {"band_gap_eV": 1.7, "gap_type": "direct", "valence_top_at": "zone-boundary point k = (0, 0, 0.5)", "conduction_bottom_at": "zone-boundary point k = (0, 0, 0.5)", "least_direct_gap_eV": 1.7, "band_gap_with_spin_orbit_eV": null, "sizes_of_the_largest_moments_within_atomic_spheres_μB": {"Rh": 0.62}}, "ground_state": {"method": "r²SCAN", "program": "dft", "energy_above_hull_meV_per_atom": 51, "band_gap_eV": 0.1, "band_gap_with_spin_orbit_eV": 0.1, "magnetic_order": "ferromagnetic", "kind_of_order_is_decided_in_this_method": false}, "notes_on_the_results": {"notes": ["Both edges belong to the minority spin.", "The valence bands are as high at Γ, to within 0.01 eV.", "HSE06 with spin–orbit coupling isn't set up here for magnets. The change that the coupling makes in r²SCAN would leave a gap of 1.70 eV, but what it does to this partly filled shell there needn't hold in HSE06.", "The remaining notes are on the crystal's structure and ground state.", "The crystal's relaxation moved far from the starting structure.", "The crystal's relaxation began in space group R-3m with 18 atoms in the primitive cell, and didn't keep that symmetry.", "The magnetic order is undecided, since the lowest states are too close to rank with confidence."]}, "run_times": {"this_property": ["HSE06 single point with band energies, 2 runs (18 atoms, 3×3×3 k-mesh, bands at 5 k-points, spin-polarised): 90 s to 1.7 min each on 16 vCPUs (Intel Xeon)."]}}